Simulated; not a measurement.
{"material": "A free film of tetragonal (P4₂/nmc) ZrO2 with (101) faces, 6 layers of cations thick, at its crystal's own lattice, bare, doped with 1 × (1 Ta for Zr and 1 N for O) in the cell", "series": ["A free film of tetragonal (P4₂/nmc) ZrO2 with (101) faces, 6 layers of cations thick, at its crystal's own lattice, bare, doped with 1 × (a dopant's neutral group) in the cell. What changes is the dopant.", "A free film of a compound in the phase tetragonal (P4₂/nmc) with (101) faces, 6 layers of cations thick, at its crystal's own lattice, bare, doped with 1 × (1 Ta for the host's cation and 1 N for O) in the cell. What changes is the compound.", "A free film of ZrO2, 6 layers of cations thick, with 4 in each, at its crystal's own lattice, doped with 1 × (1 Ta for Zr and 1 N for O) in the cell. What changes is the phase and its face."], "method": "Plane-wave PAW DFT in VASP 6.6.1, with static nuclei and a 600 eV cutoff, on a neutral periodic film of Zr23TaO47N with 14 Å of vacuum and a dipole correction. It was cut from the crystal's r²SCAN+rVV10 structure (indexed on a cell of 3.595, 3.595 and 5.204 Å at 90.0°, 90.0° and 90.0°), with a face of 7.189 × 7.275 Å at 60.4°. Energies are on a 1×2 k-mesh that is shifted off Γ. Levels are on a 2×2 one with Γ, which can miss a band's edge, and so are HSE06's energies, as differences from r²SCAN+rVV10's. One-shot HSE06 is HSE06's energy and levels on r²SCAN+rVV10's orbitals, without self-consistency. There is no vibrational energy, substrate or electrode. The cell has 24 cation sites, 4 in each layer, so the dopants aren't dilute. At each depth the learned potential PET-MAD, with an electrostatic term of ours, searched their sites and surroundings, from the undoped film's r²SCAN+rVV10 structure. The dopants stay in the named layers of cations, or for an anion beside them, and anything that only balances their charge may lie about a layer further. The middle is only 2 layers under a face's, so it isn't the bulk. It is both central layers, which dopants may share, so the sign of the vacuum's step there can depend on which the search took. r²SCAN+rVV10 relaxed the lowest few, with every atom free and steps from PET-MAD, and the other functionals' values are single points on the lowest that keeps the phase, or failing that the lowest. For the solution energy the undoped film takes up 1 cation of monoclinic TaON and gives off 1 cation of monoclinic ZrO2. By our own mark, a doped film keeps its phase if the bonds of the half of its cations that lie furthest from the dopants are, as vectors, within 0.16 Å of the undoped film's on average.", "known_errors": ["r²SCAN+rVV10's segregation energies, against 4 estimated from annealed surfaces (Y in ZrO2 and Al2O3, Ca in MgO and Mg in Al2O3): 143% off on average (our mark is 50%), and 3 are too large in size; 4 of 4 have the right sign. This missed our marks. Their trends across dopants, and the solution energies, are unchecked.", "The crystals' ionisation energies in HSE06, one-shot or self-consistent, against 9 from photoemission on oxides and GaN: 7% off on average (our mark is 10%), and 3 are too large in size; the changes between them are 71% off (mark 50%), and 24 of 27 go the right way. This missed our marks.", "A search with twice the effort, from another seed, found a lower form, by over 0.05 eV a cell, in 3 of 35 of the dopants' depths that keep their phase. The largest gain was 1.05 eV a cell, or 70% of their mean solution energy.", "In PBEsol, Quantum ESPRESSO's energies for each area differ from VASP's by 1.1% on average, in 82 of our bare films.", "On average over the 319 of our bare ZrO2 films that had both, one-shot HSE06 differs from self-consistent HSE06 by 0.2% in the energy for each area, +0.05 eV (+0.6%) in the ionisation energy and +0.12 eV (+2.4%) in the gap.", "A dopant's own empty level may be further off. One-shot gaps are wider than self-consistent ones by 10% in TiO2, 32% in CeO2, and within 5% of them in our other compounds that had both.", "A doped film often has several nearly tied forms, and which is lowest can change the vacuum's step by 1 eV, or as much as its whole size."], "thickness_at_the_crystal's_density_nm": 1.77, "segregation_energy_eV_per_Ta": {"about": "The film's energy with the dopants there, over that with them in its middle.", "in the top layer": {"r²SCAN+rVV10": -0.232, "r²SCAN": -0.261, "PBEsol": -0.275, "LDA": -0.272, "one-shot HSE06": -0.303, "methods_agree_on_the_sign": "yes"}, "in the second layer": {"r²SCAN+rVV10": -0.149, "r²SCAN": -0.208, "PBEsol": -0.184, "LDA": -0.082, "one-shot HSE06": -0.316, "methods_agree_on_the_sign": "yes"}}, "about_the_edges": "Against the vacuum beside each face. The film's own edges are its last filled and first empty levels, wherever in the film they lie.", "the_undoped_film's_own_edges_eV": {"r²SCAN+rVV10": {"top": {"ionisation_energy": 7.14, "electron_affinity": 2.93}, "bottom": {"ionisation_energy": 7.14, "electron_affinity": 2.93}, "gap": 4.21}, "one-shot HSE06": {"top": {"ionisation_energy": 7.88, "electron_affinity": 2.45}, "bottom": {"ionisation_energy": 7.88, "electron_affinity": 2.45}, "gap": 5.44}}, "about_the_sites": "Coordinations are Hoppe's effective ones, with their weighted bond lengths, and charges are Bader's.", "with_the_dopants": {"in the top layer": {"search": "PET-MAD relaxed 588 starts, of which 9 left the phase, and r²SCAN+rVV10 relaxed 5. Of PET-MAD's starts, 3 came from the forms that like dopants or hosts take. The others ended +0.04, +0.04, +0.04 and +0.08 eV from this one.", "r²SCAN+rVV10_change_in_the_bonds_far_from_them_A": 0.01, "that_change_in_each_layer_from_the_top_A": [0.23, 0.13, 0.03, 0.01, 0.01, 0.02], "solution_energy_eV_per_Ta": {"r²SCAN+rVV10": 0.435, "r²SCAN": 0.367, "PBEsol": 0.401, "LDA": 0.489, "one-shot HSE06": 0.372, "methods_agree_on_the_sign": "yes"}, "change_from_the_undoped_film_in_the_top's_vacuum_over_the_bottom's_eV": {"r²SCAN+rVV10": -0.1, "r²SCAN": -0.1, "PBEsol": -0.09, "LDA": -0.09}, "the_film's_own_edges_eV": {"r²SCAN+rVV10": {"top": {"ionisation_energy": 6.82, "electron_affinity": 2.82}, "bottom": {"ionisation_energy": 6.92, "electron_affinity": 2.91}, "gap": 4.0}, "one-shot HSE06": {"top": {"ionisation_energy": 7.47, "electron_affinity": 2.33}, "bottom": {"ionisation_energy": 7.57, "electron_affinity": 2.43}, "gap": 5.14}}, "r²SCAN+rVV10_sites": [{"what": "Ta", "depth_under_the_top_layer_A": 0.0, "coordination": 4.2, "bond_A": 1.938, "bader_charge_e": 2.8}, {"what": "N", "depth_under_the_top_layer_A": 1.95, "distances_to_those_before_A": [1.96], "as": "1 N on 4 cations at 2.17 Å, -1.63 e"}]}, "in the second layer": {"search": "PET-MAD relaxed 647 starts, of which 16 left the phase, and r²SCAN+rVV10 relaxed 3. Of PET-MAD's starts, 4 came from the forms that like dopants or hosts take. The others ended +0.00 and +0.15 eV from this one.", "r²SCAN+rVV10_change_in_the_bonds_far_from_them_A": 0.03, "that_change_in_each_layer_from_the_top_A": [0.45, 0.39, 0.21, 0.06, 0.02, 0.01], "solution_energy_eV_per_Ta": {"r²SCAN+rVV10": 0.518, "r²SCAN": 0.42, "PBEsol": 0.492, "LDA": 0.678, "one-shot HSE06": 0.36, "methods_agree_on_the_sign": "yes"}, "change_from_the_undoped_film_in_the_top's_vacuum_over_the_bottom's_eV": {"r²SCAN+rVV10": -0.81, "r²SCAN": -0.81, "PBEsol": -0.75, "LDA": -0.76}, "the_film's_own_edges_eV": {"r²SCAN+rVV10": {"top": {"ionisation_energy": 6.33, "electron_affinity": 2.6}, "bottom": {"ionisation_energy": 7.14, "electron_affinity": 3.42}, "gap": 3.73}, "one-shot HSE06": {"top": {"ionisation_energy": 7.08, "electron_affinity": 2.12}, "bottom": {"ionisation_energy": 7.89, "electron_affinity": 2.93}, "gap": 4.96}}, "r²SCAN+rVV10_sites": [{"what": "Ta", "depth_under_the_top_layer_A": 2.94, "coordination": 6.1, "bond_A": 2.032, "bader_charge_e": 2.92}, {"what": "N", "depth_under_the_top_layer_A": 2.36, "distances_to_those_before_A": [2.01], "as": "1 N on 4 cations at 2.14 Å, -1.62 e"}]}, "in the middle": {"search": "PET-MAD relaxed 601 starts, of which 225 left the phase, and r²SCAN+rVV10 relaxed 6. Of PET-MAD's starts, 3 came from the forms that like dopants or hosts take. The others ended +0.00, +0.02 (out of the phase), +0.03, +0.04 and +0.07 eV from this one.", "r²SCAN+rVV10_change_in_the_bonds_far_from_them_A": 0.05, "that_change_in_each_layer_from_the_top_A": [0.03, 0.07, 0.14, 0.09, 0.04, 0.06], "solution_energy_eV_per_Ta": {"r²SCAN+rVV10": 0.667, "r²SCAN": 0.628, "PBEsol": 0.676, "LDA": 0.76, "one-shot HSE06": 0.675, "methods_agree_on_the_sign": "yes"}, "change_from_the_undoped_film_in_the_top's_vacuum_over_the_bottom's_eV": {"r²SCAN+rVV10": 0.1, "r²SCAN": 0.1, "PBEsol": 0.09, "LDA": 0.08}, "the_film's_own_edges_eV": {"r²SCAN+rVV10": {"top": {"ionisation_energy": 7.13, "electron_affinity": 3.04}, "bottom": {"ionisation_energy": 7.03, "electron_affinity": 2.94}, "gap": 4.08}, "one-shot HSE06": {"top": {"ionisation_energy": 7.81, "electron_affinity": 2.55}, "bottom": {"ionisation_energy": 7.71, "electron_affinity": 2.45}, "gap": 5.27}}, "r²SCAN+rVV10_sites": [{"what": "Ta", "depth_under_the_top_layer_A": 5.76, "coordination": 4.5, "bond_A": 1.968, "bader_charge_e": 2.84}, {"what": "N", "depth_under_the_top_layer_A": 3.86, "distances_to_those_before_A": [1.9], "as": "1 N on 4 cations at 2.17 Å, -1.61 e"}]}}, "r²SCAN+rVV10_structure_with_the_dopants_in_the_top_layer": {"cell_A": [[7.189, 0.0, 0.0], [3.595, 6.325, 0.0], [0.0, 0.0, 30.5]], "fractional_positions": {"O": "0.1144 0.2799 0.7712; 0.5910 0.3222 0.7617; 0.6139 0.7258 0.7615; 0.1642 0.7278 0.7614; 0.7786 0.9471 0.7350; 0.2677 0.9699 0.7173; 0.8341 0.4000 0.7103; 0.2704 0.4021 0.7101; 0.9276 0.6477 0.6724; 0.9586 0.0602 0.6677; 0.4852 0.0616 0.6676; 0.1071 0.2906 0.6262; 0.6087 0.2880 0.6214; 0.1386 0.7354 0.6143; 0.6305 0.7358 0.6142; 0.2727 0.9593 0.5756; 0.7755 0.9541 0.5742; 0.3033 0.3949 0.5663; 0.8066 0.3953 0.5663; 0.4430 0.6190 0.5272; 0.9409 0.6235 0.5262; 0.4761 0.0573 0.5175; 0.9719 0.0574 0.5175; 0.1111 0.2831 0.4792; 0.6099 0.2853 0.4782; 0.6424 0.7183 0.4693; 0.1448 0.7184 0.4693; 0.7801 0.9460 0.4306; 0.2797 0.9470 0.4302; 0.8129 0.3825 0.4208; 0.3098 0.3825 0.4208; 0.9480 0.6079 0.3817; 0.4482 0.6073 0.3816; 0.9801 0.0463 0.3729; 0.4806 0.0465 0.3729; 0.1192 0.2711 0.3326; 0.6187 0.2724 0.3325; 0.6447 0.7122 0.3243; 0.1450 0.7121 0.3242; 0.7821 0.9347 0.2865; 0.2825 0.9345 0.2865; 0.3194 0.3714 0.2783; 0.8199 0.3718 0.2783; 0.4550 0.5961 0.2357; 0.9547 0.5969 0.2355; 0.9740 0.0439 0.2289; 0.4734 0.0436 0.2288", "Zr": "0.9560 0.5919 0.7395; 0.4393 0.1129 0.7384; 0.9534 0.1099 0.7383; 0.2935 0.9180 0.6459; 0.7794 0.4372 0.6432; 0.2891 0.4365 0.6430; 0.7866 0.9313 0.6409; 0.1252 0.2542 0.5479; 0.6233 0.2582 0.5464; 0.1235 0.7591 0.5457; 0.6225 0.7589 0.5456; 0.9626 0.5802 0.4505; 0.4616 0.5820 0.4497; 0.4601 0.0856 0.4494; 0.9604 0.0856 0.4494; 0.8003 0.9068 0.3541; 0.2999 0.9077 0.3540; 0.7984 0.4137 0.3520; 0.2978 0.4136 0.3520; 0.6436 0.2319 0.2598; 0.1440 0.2307 0.2596; 0.1284 0.7466 0.2558; 0.6286 0.7467 0.2558", "Ta": "0.4504 0.6038 0.7387", "N": "0.4460 0.6137 0.6746"}}, "run_times": ["a crystal's r²SCAN+rVV10 relaxation in VASP, with steps from PET-MAD, 2 runs (12 atoms): 274 to 305 s each on 16 vCPUs (AMD EPYC).", "a search of the faces with the learned potential PET-MAD, 2 runs (72 atoms): 197 to 273 s each on 16 vCPUs (Intel Xeon).", "a film's r²SCAN+rVV10 relaxation in VASP, with steps from PET-MAD, 16 runs (72 atoms): 994 to 2,418 s each on 16 vCPUs (AMD EPYC, Intel Xeon).", "a search of the dopants' sites with the learned potential PET-MAD, 12 runs (72 atoms): 302 to 851 s each on 32 vCPUs (AMD EPYC, Intel Xeon).", "a search of the dopants' sites with the learned potential PET-MAD, 4 runs (72 atoms): 29 to 111 s each on 8 vCPUs (AMD EPYC, Intel Xeon).", "a film's single points in VASP, in r²SCAN+rVV10, r²SCAN, PBEsol and the LDA, with Bader's charges by critic2, 4 runs (72 atoms): 1,569 to 2,478 s each on 16 vCPUs (AMD EPYC, Intel Xeon).", "a film's one-shot HSE06 single point in VASP, after one in r²SCAN+rVV10, 4 runs (72 atoms): 1,341 to 1,432 s each on 32 vCPUs (AMD EPYC, Intel Xeon).", "a crystal's single points in VASP, in r²SCAN+rVV10, r²SCAN, PBEsol and the LDA, with Bader's charges by critic2, 2 runs (12 atoms): 263 to 302 s each on 8 vCPUs (AMD EPYC).", "a crystal's one-shot HSE06 single point in VASP, after one in r²SCAN+rVV10, 3 runs (12 atoms): 154 to 312 s each on 8 vCPUs (AMD EPYC).", "a crystal's r²SCAN+rVV10 relaxation in VASP, with steps from PET-MAD (12 atoms): 499 s on 8 vCPUs (AMD EPYC).", "a crystal's single points in VASP, in r²SCAN+rVV10, r²SCAN, PBEsol and the LDA, with Bader's charges by critic2 (12 atoms): 179 s on 16 vCPUs (AMD EPYC)."]}